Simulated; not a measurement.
{"formula": "NaBiO3", "space_group": "R-3", "property": "Bader charges", "method": {"name": "r²SCAN, with Bader's analysis of the density", "program": "our DFT code", "known_error": "In our tests on over 100 crystals, our DFT code's and VASP's mean charges of an element differed by 0.01 e in the median, and by about 0.3 e at most, in perchlorates, where our DFT code's match a calculation with all the electrons."}, "notes": ["A Bader charge is not an oxidation state: in a salt it's usually smaller, and in an alloy it also counts how the atoms share the space.", "Our own script averages the atoms' charges, and gives any maximum of the density on a bond between two like atoms of a non-metal or metalloid to those atoms.", "The values leave out spin–orbit coupling.", "The remaining notes are on the crystal's structure and ground state.", "The gap in r²SCAN is typically 20 to 30% too narrow, by our tests."], "values": {"mean_charges_e": {"Na": 0.89, "Bi": 2.56, "O": -1.15}, "mean_basin_volumes_Å3": {"Na": 8.6, "Bi": 13.2, "O": 16.6}}, "structure": {"cell": {"a": 5.586, "c": 15.893}, "sites": [["Na", "6c", 0, 0, 0.1388], ["Bi", "6c", 0, 0, 0.3433], ["O", "18f", 0.0169, 0.3869, 0.9254]], "relaxed_in": "r²SCAN", "starting_structure": "a measured one from the Crystallography Open Database"}, "ground_state": {"method": "r²SCAN", "program": "our DFT code", "energy_above_hull_meV_per_atom": 0, "magnetic_order": "none"}, "run_times": {"this_property": ["Our DFT code, r²SCAN single point with Bader charges (10 atoms, 320 k-points): 8 s on 4 vCPUs (AMD EPYC)."]}}